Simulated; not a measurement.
{"formula": "Sr2BiGaS5", "space_group": "Cmc2_1", "property": "lattice thermal conductivity", "of": {"temperature_K": 600}, "method": {"name": "the phonons' Boltzmann equation with three-phonon, four-phonon and isotope scattering, and wave-like tunnelling between branches, on forces from r²SCAN+rVV10", "program": "The DFT code, phono3py 4.13 and FourPhonon 1.3, with our own scripts for the force constants", "known_error": "In our test of r²SCAN near 300 K on 7 crystals with such strongly damped phonons, it was typically a factor of 1.4 from the measured value, and mostly too low."}, "notes": ["The crystal is taken as perfectly ordered, and any mixing of its elements on one kind of site, as in a solid solution, would usually lower the conductivity, and greatly if their masses differ widely.", "The conductivity is a mean over directions, for the perfect lattice as it is at 0 K, whether or not that survives to this temperature.", "The force constants were fitted to the forces in 78 randomly displaced supercells, with Born charges found by perturbation theory with r²SCAN.", "The strongest bonds set the cubic forces' share, which says little of a loosely held atom.", "The carriers' medians are weighted by the heat that each mode carries, and that of the free path needn't be the product of the other two. These medians follow whichever modes still carry the heat, so more scattering can raise them.", "The carriers' speed along a direction is only its part that way, and the figures that name no direction are of the mean.", "Branches are counted from the lowest at each wavevector.", "The phonons' mesh has 390 wavevectors, and a listed mode's share of the heat is that of all its equivalent wavevectors together. The modes nearest Γ also stand for the longer waves that the mesh misses, so their shares, and those of the lowest frequencies, depend on the mesh. The four-phonon rates are sampled at random, so the lifetime and share of a mode that is scattered mostly that way can be far off.", "Tunnelling between branches is in the conductivity, and is left out of the shares of the heat and of the medians.", "An element's sites are numbered in the order in which the structure lists them.", "Wavevectors q are in the reciprocal axes of the conventional cell.", "The vibrations are calculated without spin–orbit coupling, which can shift them with such heavy atoms."], "caution": "Some of these results are doubtful; see the notes after them.", "structure": {"cell": {"a": 3.958, "b": 17.678, "c": 12.447}, "sites": [["Sr", "4a", 0, 0.1125, 0], ["Sr", "4a", 0, 0.1258, 0.3531], ["Bi", "4a", 0, 0.2044, 0.6498], ["Ga", "4a", 0, 0.4492, 0.2617], ["S", "4a", 0, 0.0275, 0.6642], ["S", "4a", 0, 0.2875, 0.9975], ["S", "4a", 0, 0.3242, 0.3153], ["S", "4a", 0, 0.3506, 0.6747], ["S", "4a", 0, 0.4922, 0.9203]], "relaxed_in": "r²SCAN+rVV10", "starting_structure": "a calculated one from the Alexandria database"}, "values": {"conductivity_W_per_m_K": 0.93, "conductivity_by_axis_W_per_m_K": {"a": 1.5, "b": 0.65, "c": 0.66}, "isotopically_pure_conductivity_W_per_m_K": 0.93, "conductivity_in_100_nm_grains_W_per_m_K": 0.81, "conductivity_by_axis_within_one_100_nm_grain_W_per_m_K": {"a": 1.3, "b": 0.53, "c": 0.56}, "frequency_below_which_heat_is_carried_in_100_nm_grains_cm-1": {"50%": 43, "90%": 145}, "percent_of_heat_by_the_lowest_three_branches_in_100_nm_grains": 53, "lattice_thermal_diffusivity_mm2_per_s": 0.55, "isochoric_heat_capacity_MJ_per_m3_K": 1.68, "heat_carriers": {"median_free_path_nm": 9.6, "median_speed_km_per_s": 2.0, "median_lifetime_ps": 4.9, "percent_of_heat_capacity_that_carries_half_the_heat": 0.77}, "heat_carriers_along_the_best_direction": {"median_speed_km_per_s": 1.5, "median_lifetime_ps": 3.1, "percent_of_heat_capacity_that_carries_half_the_heat": 1.3}, "heat_carriers_along_the_worst_direction": {"median_speed_km_per_s": 1.7, "median_lifetime_ps": 11, "percent_of_heat_capacity_that_carries_half_the_heat": 0.12}, "frequency_below_which_heat_is_carried_cm-1": {"50%": 37, "90%": 127}, "percent_of_heat_by_frequency_cm-1": {"0 to 20": 19, "20 to 40": 37, "40 to 60": 15, "60 to 80": 7, "80 to 100": 5, "100 to 120": 6, "120 to 140": 3, "140 to 160": 2, "160 to 180": 1, "180 to 200": 1, "over 200": 5}, "percent_of_heat_by_branch": {"1": 23, "2": 21, "3": 16, "4": 7, "5": 3, "6": 2, "7 to 54": 28}, "modes_that_carry_the_most_heat": [{"branch": 3, "at": "q = (1/13, 0, 0)", "equivalent_wavevectors": 2, "frequency_cm-1": 31, "speed_km_per_s": 4.5, "lifetime_ps": 11, "percent_of_heat": 3.2}, {"branch": 2, "at": "q = (1/13, 1/3, 1/5)", "equivalent_wavevectors": 8, "frequency_cm-1": 25, "speed_km_per_s": 2.2, "lifetime_ps": 16, "percent_of_heat": 3.1}, {"branch": 3, "at": "q = (0, 1/3, 0)", "equivalent_wavevectors": 2, "frequency_cm-1": 23, "speed_km_per_s": 3.5, "lifetime_ps": 18, "percent_of_heat": 3.1}, {"branch": 1, "at": "q = (1/13, 0, 1/5)", "equivalent_wavevectors": 4, "frequency_cm-1": 19, "speed_km_per_s": 2.3, "lifetime_ps": 25, "percent_of_heat": 3.1}, {"branch": 2, "at": "q = (0, 1/3, 0)", "equivalent_wavevectors": 2, "frequency_cm-1": 16, "speed_km_per_s": 2.4, "lifetime_ps": 34, "percent_of_heat": 2.8}, {"branch": 3, "at": "q = (0, 0, 1/5)", "equivalent_wavevectors": 2, "frequency_cm-1": 20, "speed_km_per_s": 3.7, "lifetime_ps": 19, "percent_of_heat": 2.8}, {"branch": 1, "at": "q = (1/13, 0, 0)", "equivalent_wavevectors": 2, "frequency_cm-1": 16, "speed_km_per_s": 2.5, "lifetime_ps": 30, "percent_of_heat": 2.7}, {"branch": 2, "at": "q = (1/13, 0, 1/5)", "equivalent_wavevectors": 4, "frequency_cm-1": 20, "speed_km_per_s": 2.3, "lifetime_ps": 19, "percent_of_heat": 2.2}], "heat_capacity_weighted_anharmonic_linewidth_percent_of_frequency": 5.6, "cubic_forces_at_classical_thermal_displacements_percent_of_harmonic": 28, "four_phonon_percent_of_heat_carrying_phonons_scattering": 18, "tunnelling_percent_of_conductivity": 25}, "ground_state": {"method": "r²SCAN+rVV10", "program": "dft", "energy_above_hull_meV_per_atom": 4, "magnetic_order": "none"}, "notes_on_the_results": {"notes": ["The conductivity would be 19% higher without four-phonon scattering, and 1% lower in the relaxation-time approximation.", "Our own correction for the longest sound waves, which phono3py's mesh samples poorly, gives 11% of the conductivity.", "The grains' walls are taken to scatter every phonon. The conductivity in grains includes 0.23 W/(m K) of tunnelling, which was calculated again with the walls' scattering added to the modes' widths. The values by axis within one grain include tunnelling.", "Tunnelling isn't calculated again for the mean values without four-phonon scattering and with one isotope of each element, but is held at 0.23 W/(m K).", "By the fitted force constants, the lowest optical mode at Γ is 32 cm⁻¹, with 41% of its kinetic energy on Bi, 37% on S (21% on S1) and 15% on Ga; and the lowest mode of the waves that double the cell, at q = (0, 0, 1/2), is 27 cm⁻¹, moving the atoms mostly along b, with 39% of its kinetic energy on Bi, 27% on S, 23% on Sr (13% on Sr2 and 11% on Sr1) and 10% on Ga. Under 40 cm⁻¹ the fit can be off by tens of cm⁻¹, and can hide a weak instability. A mode can be low because its atoms are heavy, so these shares needn't show which atom is held most loosely.", "At 600 K its phonons are strongly damped. Heat then also shifts their frequencies, which is left out, and can change the value by a third or more.", "A separate calculation of its harmonic spectrum, by frozen waves, found no imaginary mode at its own wavevectors.", "The remaining notes are on the crystal's structure and ground state.", "Spin–orbit coupling narrows the gap in r²SCAN+rVV10 little, if at all. In our tests on such compounds of Pb, Bi or Po, that gap was typically 20 to 30% narrower than HSE06's, which may itself be too wide."]}, "run_times": {"this_property": ["Drawing of randomly displaced supercells: 2 s on 4 vCPUs (AMD EPYC).", "r²SCAN+rVV10 single point, 82 runs: from 11 s (72 atoms, 4 k-points) to 50 s (90 atoms, 12 k-points) on 16 vCPUs (AMD EPYC), summing to 25 min.", "r²SCAN DFPT permittivity and Born charges with their ground state (18 atoms, 40 k-points, further k-points of its own for the field's response): 69 s on 16 vCPUs (AMD EPYC).", "phono3py and FourPhonon, phonon Boltzmann transport with three-phonon scattering and randomly sampled four-phonon processes, after a fit of force constants to given forces (18 atoms, 390 three-phonon q-points): 5.7 min on 16 vCPUs (AMD EPYC).", "Together these used 8.6 vCPU-hours."]}}